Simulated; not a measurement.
{"material": "amorphous Ga₀.₈Ge₀.₂O₁.₆ on Si", "family": "amorphous insulators on silicon, germanium and other cubic channels", "design": {"channel": "Si", "host": "Ga", "guest": "Ge", "share": 0.2, "nitrogen": 0}, "what": "one periodic stack of amorphous Ga₀.₈Ge₀.₂O₁.₆ and Si(001), with two interfaces", "formula": "Ga40Ge10O96Si88", "method": "A stack is periodic, with two abrupt interfaces on Si(001), and has no native oxide, interlayer, hydrogen or fixed charge. The insulator has just enough extra anions to take the electrons of the faces' cut bonds. The insulator was melted and quenched between the faces by the learned potential PET-MAD, with every mass set to 25 u, under restraints that keep the channel whole, its back bonds free of anions, the anions apart and the film unpolarised. Then r²SCAN relaxed it for up to about eight steps at one k-point, with the channel's inner planes held, and lined up the two sides by the potentials at their atoms. The insulator's edges are medians over 6 cells of the glass alone, which PET-MAD quenched and r²SCAN relaxed. They are from PBE0 with 1/ε∞ of exact exchange, in one snapshot of PET-MAD's zero-point and 300 K vibrations. The channel's edges are HSE06's at r²SCAN's lattice, with the valence edge raised as spin–orbit coupling raises r²SCAN's. The code is our DFT code, but for the channel's lattice and spin–orbit shift and the glass's ε∞, which are VASP's.", "check_against_measurements": {"summary": "This method failed its check, against internal photoemission from one group on 12 channels and photoemission from seven groups on silicon. Between channels, a change in the insulator's conduction edge over the channel's valence edge was 0.68 eV off (root mean square), where 0.5 was allowed and predicting no change gives 0.70. A change of insulator was 0.69 eV off for electrons, against 0.64, and 0.87 for holes, against 0.92. Without silica, both were about twice as far off as predicting no change. Against internal photoemission, the conduction edges of insulators other than silica lay 0.5 eV too low on silicon, on average, and 0.5 eV too high on germanium. Barriers for holes were 0.7 eV too high on average, and Al₂O₃'s and HfO₂'s on silicon 0.9 to 2.3 eV too high. Nine of the alloy channels weren't compared, SiGe among them. The channel's gap, which the barrier for electrons subtracts, is unchecked, as are the density, the permittivity and the bonds.", "properties": {}}, "caveats": ["The potential feels no long-range field, and it sets where the ions near the interface end up, and so the interface's dipole. Melting eight pairs again in r²SCAN moved their mean barriers by up to 0.7 eV, and the standard errors leave that out.", "A stack has a gap if r²SCAN gives it over 0.3 eV at its one k-point. The others are averaged in, and the mean is unsound if they are the majority.", "By our own rule, a cell is partly crystallised if its cations' strongest Bragg peak is over half a perfect crystal's. Glassy ones have 0.15 to 0.4 of it, and some lie between.", "The hybrid's gaps of these glasses can miss those of real films by about 2 eV either way. Silica's is 9.9 eV against a measured 8.9 (Afanas'ev and Stesmans, 2000)."], "this_stack": {"electron_barrier_ev": -0.472, "hole_barrier_ev": 4.174, "r2scan_gap_at_one_k_point_ev": 0.84}, "mean_of_all_stacks": {"electron_barrier_ev": null, "hole_barrier_ev": null, "percent_with_a_gap": 30.0}, "partly_crystallised": false, "strongest_bragg_peak_of_the_cations": 0.205, "mean_atom_of_the_channel_faces": {"bonds_to_insulator_anions": 2.062, "bonds_to_insulator_cations": 0.0, "bonds_along_the_face": 0.0, "share_with_under_four_bonds": 0.0}, "largest_force_left_ev_angstrom": 0.108, "quench_ps": 14.7, "structure_from_learned_potential": {"lattice_angstrom": [[10.88, 0.0, 0.0], [0.0, 10.88, 0.0], [0.0, 0.0, 30.859]], "sites_fractional": [["Si", 0.0377, 0.0224, 0.4385], ["Si", 0.2472, 0.2302, 0.4432], ["Si", 0.0302, 0.5247, 0.4333], ["Si", 0.2375, 0.7312, 0.4409], ["Si", 0.5261, 0.0082, 0.4368], ["Si", 0.7296, 0.2191, 0.4448], ["Si", 0.5455, 0.5198, 0.4442], ["Si", 0.7539, 0.7311, 0.4445], ["Si", 0.1421, 0.3754, 0.3968], ["Si", 0.3855, 0.1261, 0.3965], ["Si", 0.1379, 0.8771, 0.3955], ["Si", 0.3905, 0.6241, 0.4009], ["Si", 0.6381, 0.3732, 0.3988], ["Si", 0.8809, 0.125, 0.3992], ["Si", 0.6422, 0.8696, 0.397], ["Si", 0.8822, 0.6298, 0.3939], ["Si", 0.0035, 0.2539, 0.3543], ["Si", 0.2577, 0.0044, 0.3519], ["Si", 0.0052, 0.7571, 0.3518], ["Si", 0.2616, 0.5048, 0.3535], ["Si", 0.5051, 0.2565, 0.3533], ["Si", 0.7573, 0.0021, 0.353], ["Si", 0.5048, 0.7529, 0.354], ["Si", 0.755, 0.5005, 0.3526], ["Si", 0.125, 0.125, 0.3085], ["Si", 0.375, 0.375, 0.3085], ["Si", 0.125, 0.625, 0.3085], ["Si", 0.375, 0.875, 0.3085], ["Si", 0.625, 0.125, 0.3085], ["Si", 0.875, 0.375, 0.3085], ["Si", 0.625, 0.625, 0.3085], ["Si", 0.875, 0.875, 0.3085], ["Si", 0.0, 0.0, 0.2644], ["Si", 0.25, 0.25, 0.2644], ["Si", 0.0, 0.5, 0.2644], ["Si", 0.25, 0.75, 0.2644], ["Si", 0.5, 0.0, 0.2644], ["Si", 0.75, 0.25, 0.2644], ["Si", 0.5, 0.5, 0.2644], ["Si", 0.75, 0.75, 0.2644], ["Si", 0.125, 0.375, 0.2203], ["Si", 0.375, 0.125, 0.2203], ["Si", 0.125, 0.875, 0.2203], ["Si", 0.375, 0.625, 0.2203], ["Si", 0.625, 0.375, 0.2203], ["Si", 0.875, 0.125, 0.2203], ["Si", 0.625, 0.875, 0.2203], ["Si", 0.875, 0.625, 0.2203], ["Si", 0.0, 0.25, 0.1763], ["Si", 0.25, 0.0, 0.1763], ["Si", 0.0, 0.75, 0.1763], ["Si", 0.25, 0.5, 0.1763], ["Si", 0.5, 0.25, 0.1763], ["Si", 0.75, 0.0, 0.1763], ["Si", 0.5, 0.75, 0.1763], ["Si", 0.75, 0.5, 0.1763], ["Si", 0.125, 0.125, 0.1322], ["Si", 0.375, 0.375, 0.1322], ["Si", 0.125, 0.625, 0.1322], ["Si", 0.375, 0.875, 0.1322], ["Si", 0.625, 0.125, 0.1322], ["Si", 0.875, 0.375, 0.1322], ["Si", 0.625, 0.625, 0.1322], ["Si", 0.875, 0.875, 0.1322], ["Si", 0.9987, 0.0047, 0.085], ["Si", 0.2506, 0.2452, 0.0853], ["Si", 0.9943, 0.4969, 0.0855], ["Si", 0.2471, 0.7515, 0.0898], ["Si", 0.502, 0.9967, 0.0879], ["Si", 0.7467, 0.2589, 0.084], ["Si", 0.4989, 0.4957, 0.0871], ["Si", 0.7487, 0.7547, 0.0869], ["Si", 0.1236, 0.3693, 0.0402], ["Si", 0.3696, 0.104, 0.042], ["Si", 0.1208, 0.8648, 0.0437], ["Si", 0.3528, 0.608, 0.0497], ["Si", 0.6086, 0.3768, 0.0356], ["Si", 0.8805, 0.1407, 0.0387], ["Si", 0.6348, 0.8884, 0.0407], ["Si", 0.8576, 0.622, 0.0417], ["Si", 0.991, 0.2689, 0.9865], ["Si", 0.2769, 0.9397, 0.998], ["Si", 0.0099, 0.7232, 0.0008], ["Si", 0.2202, 0.5227, 0.9991], ["Si", 0.5043, 0.2091, 0.9968], ["Si", 0.738, 0.0356, 0.9969], ["Si", 0.5311, 0.7978, 0.981], ["Si", 0.6816, 0.5567, 0.9969], ["O", 0.1162, 0.6236, 0.9844], ["Ga", 0.9214, 0.8808, 0.5248], ["Ga", 0.1325, 0.6437, 0.8224], ["Ga", 0.3981, 0.8839, 0.5255], ["O", 0.5095, 0.6671, 0.8642], ["O", 0.0612, 0.6131, 0.5541], ["O", 0.5614, 0.6508, 0.9905], ["Ga", 0.5159, 0.219, 0.7407], ["Ga", 0.9251, 0.5768, 0.7741], ["O", 0.463, 0.5471, 0.6237], ["O", 0.3447, 0.908, 0.7228], ["O", 0.7373, 0.2038, 0.808], ["O", 0.6222, 0.1152, 0.4535], ["O", 0.6102, 0.3045, 0.6392], ["Ga", 0.9467, 0.8871, 0.8238], ["Ga", 0.5174, 0.6887, 0.71], ["Ga", 0.8443, 0.2001, 0.5393], ["O", 0.2023, 0.9734, 0.9524], ["O", 0.6271, 0.1304, 0.9834], ["Ga", 0.3898, 0.3922, 0.5242], ["Ge", 0.1984, 0.9252, 0.8991], ["O", 0.299, 0.2572, 0.4944], ["Ga", 0.7147, 0.7881, 0.7619], ["O", 0.0353, 0.2509, 0.6607], ["O", 0.0441, 0.8704, 0.5669], ["O", 0.3834, 0.8356, 0.9851], ["Ge", 0.5351, 0.5055, 0.8632], ["O", 0.1301, 0.628, 0.4503], ["Ga", 0.849, 0.6694, 0.6769], ["Ga", 0.3152, 0.0328, 0.6794], ["O", 0.4016, 0.4839, 0.8278], ["Ga", 0.5036, 0.8545, 0.8785], ["O", 0.4515, 0.1564, 0.6911], ["Ga", 0.8303, 0.9695, 0.7206], ["O", 0.9467, 0.562, 0.8952], ["Ge", 0.0616, 0.605, 0.612], ["Ga", 0.7419, 0.1855, 0.6488], ["O", 0.9554, 0.7826, 0.957], ["O", 0.0576, 0.9904, 0.7915], ["O", 0.2718, 0.766, 0.4922], ["O", 0.5681, 0.8407, 0.7348], ["O", 0.8141, 0.3473, 0.6824], ["O", 0.9801, 0.3147, 0.5459], ["O", 0.2133, 0.6222, 0.6255], ["Ga", 0.4171, 0.6699, 0.8122], ["O", 0.354, 0.648, 0.6996], ["O", 0.2744, 0.4628, 0.955], ["Ga", 0.427, 0.2842, 0.9028], ["O", 0.9657, 0.4624, 0.4738], ["O", 0.9769, 0.7251, 0.6386], ["O", 0.3323, 0.3591, 0.6641], ["Ge", 0.7469, 0.6525, 0.5764], ["O", 0.8189, 0.0285, 0.5363], ["Ge", 0.1805, 0.0732, 0.8111], ["Ga", 0.7928, 0.3424, 0.8381], ["O", 0.7574, 0.5915, 0.6318], ["Ga", 0.9847, 0.4072, 0.6853], ["O", 0.4718, 0.2268, 0.8456], ["Ge", 0.2615, 0.3055, 0.7144], ["Ge", 0.4468, 0.9395, 0.7703], ["O", 0.2698, 0.4944, 0.5372], ["O", 0.9663, 0.2242, 0.7486], ["Ga", 0.1545, 0.9798, 0.584], ["O", 0.3268, 0.0307, 0.797], ["O", 0.1529, 0.0775, 0.8706], ["O", 0.6683, 0.0342, 0.6242], ["Ga", 0.9578, 0.4793, 0.5308], ["O", 0.6338, 0.3397, 0.7426], ["O", 0.3872, 0.0732, 0.6237], ["O", 0.6217, 0.9913, 0.8669], ["O", 0.0267, 0.1995, 0.9395], ["O", 0.1, 0.7647, 0.7151], ["O", 0.7741, 0.2655, 0.492], ["Ga", 0.2326, 0.6527, 0.5366], ["O", 0.5407, 0.9279, 0.5617], ["O", 0.4226, 0.2083, 0.9526], ["O", 0.0787, 0.8368, 0.8755], ["O", 0.9901, 0.7205, 0.8036], ["O", 0.5026, 0.4464, 0.4871], ["O", 0.6355, 0.5638, 0.7024], ["Ga", 0.6022, 0.1214, 0.8294], ["O", 0.5097, 0.6145, 0.7665], ["O", 0.7875, 0.3446, 0.8963], ["O", 0.8242, 0.784, 0.4863], ["O", 0.9291, 0.5565, 0.7118], ["Ga", 0.2385, 0.4824, 0.8997], ["O", 0.0083, 0.9617, 0.4836], ["O", 0.1918, 0.9435, 0.6435], ["O", 0.7993, 0.8067, 0.5741], ["Ge", 0.4773, 0.6909, 0.5995], ["O", 0.9205, 0.3956, 0.9717], ["Ge", 0.0019, 0.1579, 0.8857], ["O", 0.3761, 0.3167, 0.7559], ["O", 0.7599, 0.6328, 0.7758], ["Ga", 0.0359, 0.3308, 0.7935], ["O", 0.8592, 0.4038, 0.7841], ["Ga", 0.3392, 0.3221, 0.8189], ["Ga", 0.0663, 0.8535, 0.6685], ["Ga", 0.2529, 0.7533, 0.7319], ["Ga", 0.7698, 0.955, 0.8968], ["O", 0.7914, 0.8073, 0.7032], ["Ga", 0.2841, 0.1706, 0.5484], ["Ga", 0.9517, 0.731, 0.9022], ["O", 0.8466, 0.2055, 0.6011], ["O", 0.9732, 0.9905, 0.6883], ["Ga", 0.6833, 0.4487, 0.6625], ["O", 0.5479, 0.0733, 0.7722], ["O", 0.0732, 0.4985, 0.7961], ["O", 0.141, 0.1551, 0.5823], ["O", 0.339, 0.8907, 0.8784], ["O", 0.7584, 0.1212, 0.7072], ["O", 0.3568, 0.7512, 0.5661], ["O", 0.4576, 0.9315, 0.4739], ["Ga", 0.6397, 0.5055, 0.7672], ["O", 0.8093, 0.5373, 0.5465], ["O", 0.8356, 0.8169, 0.8682], ["Ga", 0.04, 0.1383, 0.7044], ["O", 0.2647, 0.7089, 0.7893], ["O", 0.5743, 0.8347, 0.9323], ["O", 0.5143, 0.4269, 0.9101], ["O", 0.7316, 0.5523, 0.9464], ["O", 0.9783, 0.2778, 0.8479], ["O", 0.5057, 0.7989, 0.6421], ["O", 0.8128, 0.9196, 0.7789], ["O", 0.4871, 0.8385, 0.8127], ["Ga", 0.5128, 0.9599, 0.6207], ["Ga", 0.447, 0.2457, 0.6336], ["O", 0.2726, 0.33, 0.8772], ["O", 0.647, 0.627, 0.4559], ["O", 0.654, 0.4577, 0.8277], ["O", 0.404, 0.2755, 0.5716], ["O", 0.1387, 0.4053, 0.7181], ["O", 0.1869, 0.2368, 0.7985], ["O", 0.2121, 0.1461, 0.7096], ["Ge", 0.8521, 0.4639, 0.9262], ["Ga", 0.3229, 0.5322, 0.6562], ["Ga", 0.7929, 0.2621, 0.7473], ["O", 0.0065, 0.4586, 0.6258], ["Ga", 0.709, 0.953, 0.5715], ["O", 0.8995, 0.0442, 0.8688], ["O", 0.2093, 0.6206, 0.8731], ["O", 0.797, 0.9888, 0.9521], ["Ga", 0.0144, 0.2658, 0.6024], ["O", 0.5927, 0.6654, 0.5615], ["O", 0.1371, 0.1315, 0.4495], ["O", 0.2851, 0.0015, 0.5438]]}, "structure_after_r2scan": {"lattice_angstrom": [[10.88, 0.0, 0.0], [0.0, 10.88, 0.0], [0.0, 0.0, 30.859]], "sites_fractional": [["Si", 0.0268, 0.0207, 0.4394], ["Si", 0.2354, 0.2268, 0.4422], ["Si", 0.0257, 0.5211, 0.4342], ["Si", 0.2293, 0.7274, 0.4412], ["Si", 0.518, 0.0074, 0.439], ["Si", 0.7209, 0.2183, 0.4445], ["Si", 0.5339, 0.5167, 0.4445], ["Si", 0.7412, 0.7266, 0.445], ["Si", 0.1362, 0.3743, 0.3966], ["Si", 0.3792, 0.1238, 0.3976], ["Si", 0.1298, 0.8752, 0.397], ["Si", 0.3833, 0.6233, 0.4011], ["Si", 0.631, 0.3727, 0.3993], ["Si", 0.8742, 0.1248, 0.3995], ["Si", 0.634, 0.8688, 0.3986], ["Si", 0.8769, 0.6281, 0.3958], ["Si", 0.9997, 0.251, 0.354], ["Si", 0.2532, 0.0007, 0.3526], ["Si", 0.0009, 0.7535, 0.3523], ["Si", 0.2578, 0.5025, 0.3532], ["Si", 0.5011, 0.2533, 0.3536], ["Si", 0.7528, 0.9988, 0.3535], ["Si", 0.5016, 0.7509, 0.3541], ["Si", 0.7523, 0.4983, 0.353], ["Si", 0.125, 0.125, 0.3085], ["Si", 0.375, 0.375, 0.3085], ["Si", 0.125, 0.625, 0.3085], ["Si", 0.375, 0.875, 0.3085], ["Si", 0.625, 0.125, 0.3085], ["Si", 0.875, 0.375, 0.3085], ["Si", 0.625, 0.625, 0.3085], ["Si", 0.875, 0.875, 0.3085], ["Si", 0.0, 0.0, 0.2644], ["Si", 0.25, 0.25, 0.2644], ["Si", 0.0, 0.5, 0.2644], ["Si", 0.25, 0.75, 0.2644], ["Si", 0.5, 0.0, 0.2644], ["Si", 0.75, 0.25, 0.2644], ["Si", 0.5, 0.5, 0.2644], ["Si", 0.75, 0.75, 0.2644], ["Si", 0.125, 0.375, 0.2203], ["Si", 0.375, 0.125, 0.2203], ["Si", 0.125, 0.875, 0.2203], ["Si", 0.375, 0.625, 0.2203], ["Si", 0.625, 0.375, 0.2203], ["Si", 0.875, 0.125, 0.2203], ["Si", 0.625, 0.875, 0.2203], ["Si", 0.875, 0.625, 0.2203], ["Si", 0.0, 0.25, 0.1763], ["Si", 0.25, 0.0, 0.1763], ["Si", 0.0, 0.75, 0.1763], ["Si", 0.25, 0.5, 0.1763], ["Si", 0.5, 0.25, 0.1763], ["Si", 0.75, 0.0, 0.1763], ["Si", 0.5, 0.75, 0.1763], ["Si", 0.75, 0.5, 0.1763], ["Si", 0.125, 0.125, 0.1322], ["Si", 0.375, 0.375, 0.1322], ["Si", 0.125, 0.625, 0.1322], ["Si", 0.375, 0.875, 0.1322], ["Si", 0.625, 0.125, 0.1322], ["Si", 0.875, 0.375, 0.1322], ["Si", 0.625, 0.625, 0.1322], ["Si", 0.875, 0.875, 0.1322], ["Si", 0.9965, 0.0075, 0.086], ["Si", 0.246, 0.2493, 0.086], ["Si", 0.9905, 0.5004, 0.0865], ["Si", 0.2576, 0.7468, 0.0879], ["Si", 0.4971, 0.0004, 0.0891], ["Si", 0.7495, 0.2556, 0.0846], ["Si", 0.4995, 0.4931, 0.0892], ["Si", 0.7452, 0.758, 0.0882], ["Si", 0.1195, 0.3762, 0.0413], ["Si", 0.3639, 0.1098, 0.0439], ["Si", 0.1177, 0.8651, 0.0478], ["Si", 0.384, 0.6121, 0.0422], ["Si", 0.6059, 0.3701, 0.0394], ["Si", 0.8797, 0.1405, 0.0369], ["Si", 0.6279, 0.89, 0.0431], ["Si", 0.853, 0.6265, 0.0434], ["Si", 0.9802, 0.2891, 0.9889], ["Si", 0.2629, 0.9519, 0.0024], ["Si", 0.0091, 0.7274, 0.0037], ["Si", 0.2224, 0.5256, 0.0011], ["Si", 0.5019, 0.2099, 0.9989], ["Si", 0.7307, 0.0305, 0.999], ["Si", 0.5119, 0.8032, 0.9858], ["Si", 0.6682, 0.5535, 0.0051], ["O", 0.1175, 0.6286, 0.9897], ["Ga", 0.8998, 0.8803, 0.5237], ["Ga", 0.1182, 0.6377, 0.8222], ["Ga", 0.3803, 0.882, 0.5273], ["O", 0.4931, 0.6696, 0.8646], ["O", 0.0472, 0.602, 0.5547], ["O", 0.5196, 0.6493, 0.0051], ["Ga", 0.4885, 0.2262, 0.7434], ["Ga", 0.9094, 0.5739, 0.7723], ["O", 0.4391, 0.5414, 0.6269], ["O", 0.3164, 0.9046, 0.7241], ["O", 0.718, 0.2059, 0.8114], ["O", 0.615, 0.1141, 0.4551], ["O", 0.5776, 0.2967, 0.6409], ["Ga", 0.9186, 0.8747, 0.8149], ["Ga", 0.4971, 0.6928, 0.7053], ["Ga", 0.8231, 0.1946, 0.5395], ["O", 0.1901, 0.9922, 0.9576], ["O", 0.623, 0.1297, 0.9854], ["Ga", 0.3739, 0.3882, 0.5242], ["Ge", 0.1923, 0.943, 0.9038], ["O", 0.2801, 0.259, 0.4944], ["Ga", 0.6814, 0.7792, 0.7611], ["O", 0.0018, 0.2393, 0.6616], ["O", 0.0181, 0.8635, 0.5667], ["O", 0.3664, 0.843, 0.9909], ["Ge", 0.5187, 0.5075, 0.8626], ["O", 0.1254, 0.6222, 0.4551], ["Ga", 0.8155, 0.6569, 0.6761], ["Ga", 0.2771, 0.0201, 0.6794], ["O", 0.3819, 0.4875, 0.8292], ["Ga", 0.4916, 0.8548, 0.8808], ["O", 0.3947, 0.1836, 0.6967], ["Ga", 0.7905, 0.9602, 0.7163], ["O", 0.9187, 0.5857, 0.9009], ["Ge", 0.0398, 0.5995, 0.6125], ["Ga", 0.7165, 0.1842, 0.6492], ["O", 0.9604, 0.7937, 0.9608], ["O", 0.0283, 0.9915, 0.7954], ["O", 0.2651, 0.7646, 0.4929], ["O", 0.54, 0.847, 0.735], ["O", 0.7852, 0.3437, 0.681], ["O", 0.9588, 0.3104, 0.5472], ["O", 0.1842, 0.6311, 0.632], ["Ga", 0.4045, 0.6742, 0.8114], ["O", 0.3334, 0.6389, 0.7035], ["O", 0.2684, 0.4686, 0.9556], ["Ga", 0.4155, 0.2851, 0.9042], ["O", 0.9609, 0.4534, 0.4739], ["O", 0.9479, 0.7144, 0.6395], ["O", 0.288, 0.3604, 0.6627], ["Ge", 0.7226, 0.6457, 0.5747], ["O", 0.7954, 0.023, 0.5382], ["Ge", 0.154, 0.0719, 0.8138], ["Ga", 0.785, 0.3451, 0.8395], ["O", 0.7305, 0.5807, 0.6297], ["Ga", 0.9582, 0.3974, 0.6851], ["O", 0.4542, 0.2258, 0.8479], ["Ge", 0.2434, 0.2863, 0.7142], ["Ge", 0.4209, 0.9409, 0.771], ["O", 0.2694, 0.4982, 0.5446], ["O", 0.9343, 0.2067, 0.7514], ["Ga", 0.1292, 0.9734, 0.5832], ["O", 0.2978, 0.0209, 0.8007], ["O", 0.1307, 0.0865, 0.8739], ["O", 0.6516, 0.0237, 0.6278], ["Ga", 0.9388, 0.4728, 0.5299], ["O", 0.6126, 0.3392, 0.7452], ["O", 0.3718, 0.0656, 0.6304], ["O", 0.6099, 0.9906, 0.8698], ["O", 0.031, 0.2353, 0.9414], ["O", 0.0748, 0.7656, 0.7176], ["O", 0.7613, 0.2665, 0.4924], ["Ga", 0.2153, 0.6489, 0.5351], ["O", 0.5177, 0.917, 0.5669], ["O", 0.4181, 0.2173, 0.9557], ["O", 0.088, 0.841, 0.8815], ["O", 0.9743, 0.7156, 0.8048], ["O", 0.4867, 0.4428, 0.4871], ["O", 0.6178, 0.5624, 0.7019], ["Ga", 0.583, 0.1196, 0.831], ["O", 0.5058, 0.6278, 0.7671], ["O", 0.7717, 0.3662, 0.8976], ["O", 0.8067, 0.7774, 0.4886], ["O", 0.9075, 0.5498, 0.7107], ["Ga", 0.2251, 0.4806, 0.9006], ["O", 0.9893, 0.9677, 0.4853], ["O", 0.1599, 0.9352, 0.6428], ["O", 0.7725, 0.7991, 0.5766], ["Ge", 0.4529, 0.6816, 0.5996], ["O", 0.8951, 0.4096, 0.9756], ["Ge", 0.9915, 0.1859, 0.8889], ["O", 0.3484, 0.3223, 0.7596], ["O", 0.7467, 0.6313, 0.7764], ["Ga", 0.0221, 0.3302, 0.787], ["O", 0.8422, 0.4017, 0.7836], ["Ga", 0.3187, 0.321, 0.8207], ["Ga", 0.0361, 0.8428, 0.6683], ["Ga", 0.2297, 0.7488, 0.7323], ["Ga", 0.7638, 0.9731, 0.898], ["O", 0.7546, 0.7957, 0.7018], ["Ga", 0.2561, 0.1678, 0.5468], ["Ga", 0.9552, 0.7512, 0.9047], ["O", 0.82, 0.2029, 0.6011], ["O", 0.9405, 0.9788, 0.6885], ["Ga", 0.6526, 0.4434, 0.6606], ["O", 0.5191, 0.0789, 0.7744], ["O", 0.0559, 0.4995, 0.7948], ["O", 0.1173, 0.1492, 0.583], ["O", 0.3412, 0.9264, 0.8884], ["O", 0.7259, 0.1178, 0.708], ["O", 0.3317, 0.7495, 0.5691], ["O", 0.4521, 0.9386, 0.4788], ["Ga", 0.6258, 0.506, 0.7666], ["O", 0.7919, 0.5337, 0.5453], ["O", 0.8433, 0.8433, 0.8694], ["Ga", 0.0069, 0.1271, 0.7056], ["O", 0.2481, 0.7072, 0.7907], ["O", 0.5508, 0.8149, 0.9361], ["O", 0.4985, 0.4308, 0.9102], ["O", 0.7015, 0.5623, 0.9537], ["O", 0.9678, 0.297, 0.8478], ["O", 0.4885, 0.783, 0.6451], ["O", 0.7853, 0.9101, 0.7763], ["O", 0.4652, 0.8441, 0.8153], ["Ga", 0.4953, 0.9505, 0.6262], ["Ga", 0.412, 0.2465, 0.6334], ["O", 0.2595, 0.3281, 0.8796], ["O", 0.6343, 0.6239, 0.458], ["O", 0.6379, 0.4597, 0.8279], ["O", 0.3762, 0.2688, 0.572], ["O", 0.1036, 0.3705, 0.7249], ["O", 0.1653, 0.2324, 0.8016], ["O", 0.1769, 0.1295, 0.7115], ["Ge", 0.8275, 0.4835, 0.9298], ["Ga", 0.2953, 0.5315, 0.6578], ["Ga", 0.7665, 0.2524, 0.7503], ["O", 0.9921, 0.4502, 0.6268], ["Ga", 0.6865, 0.9463, 0.5735], ["O", 0.8629, 0.0993, 0.882], ["O", 0.1752, 0.6149, 0.876], ["O", 0.7734, 0.9633, 0.9554], ["Ga", 0.9906, 0.2595, 0.6031], ["O", 0.5665, 0.6519, 0.5613], ["O", 0.1282, 0.1273, 0.4523], ["O", 0.2652, 0.9981, 0.5459]]}, "definitions": "The barrier for holes is the channel's valence edge less the insulator's, and that for electrons is the insulator's conduction edge less the channel's. By our own rule, the glass's valence edge passes over one filled level for every 20 anions, which in oxides usually puts it 0.2 to 0.7 eV under the highest, and with nitrogen can put it further. Its conduction edge passes over up to as many empty levels that are spread over fewer than ten atoms.", "notes_on_the_results": {"why_null": "Most of this design's stacks have no gap, so charge can cross their interfaces and pin the line-up. The mean barriers are left null, as are those of each stack with no gap."}, "run_times": ["r²SCAN and HSE06 on the channel's crystal in our DFT code (8 atoms): 26 s on 16 vCPUs (Intel Xeon).", "melt, quench and vibrations of the glass with PET-MAD, 6 runs (117 atoms): 2,057 to 2,194 s each on 4 vCPUs (AMD EPYC).", "r²SCAN relaxation of the glass in our DFT code, 6 runs (117 atoms): 357 to 441 s each on 16 vCPUs (Intel Xeon).", "levels of the glass in our DFT code, once with HSE06 and twice with dielectric-dependent PBE0, 6 runs (117 atoms): 506 to 1,132 s each on 16 vCPUs (Intel Xeon).", "melt and quench of the insulator on the channel with PET-MAD, 10 runs (234 atoms): 721 to 1,698 s each on 16 vCPUs (AMD EPYC, Intel Xeon).", "r²SCAN relaxation of the stack in our DFT code, 10 runs (234 atoms): 121 to 409 s each on 16 vCPUs (AMD EPYC, Intel Xeon)."]}